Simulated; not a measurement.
{"formula": "SrPa2N4", "space_group": "Cmcm", "property": "Bader charges", "method": {"name": "r²SCAN, with Bader's analysis of the density", "program": "our DFT code", "known_error": "In our tests on over 100 crystals, our DFT code's and VASP's mean charges of an element differed by 0.01 e in the median, and by about 0.3 e at most, in perchlorates, where our DFT code's match a calculation with all the electrons."}, "notes": ["Sites are numbered by element in the order of the structure's list, and are given only where an element's atoms differ by 0.05 e or more.", "A Bader charge is not an oxidation state: in a salt it's usually smaller, and in an alloy it also counts how the atoms share the space.", "Our own script averages the atoms' charges, and gives any maximum of the density on a bond between two like atoms of a non-metal or metalloid to those atoms.", "The values leave out spin–orbit coupling.", "The remaining notes are on the crystal's structure and ground state.", "Few compounds of Pa have been made, so a missing competing phase is likelier than usual.", "The gap in r²SCAN is typically 20 to 30% too narrow, by our tests.", "With spin–orbit coupling a gap in r²SCAN is usually too narrow, so it needn't be nearer the real one than the gap without."], "structure": {"cell": {"a": 3.547, "b": 11.594, "c": 11.05}, "sites": [["Sr", "4c", 0, 0.104, 0.25], ["Pa", "8f", 0, 0.3653, 0.0717], ["N", "4a", 0, 0, 0], ["N", "4c", 0, 0.4437, 0.25], ["N", "8f", 0, 0.2595, 0.5974]], "relaxed_in": "r²SCAN", "starting_structure": "a calculated one from the Alexandria database"}, "values": {"mean_charges_e": {"Sr": 1.51, "Pa": 2.53, "N": -1.64}, "charges_of_unlike_sites_e": {"N1": -1.71, "N2": -1.64, "N3": -1.61}, "mean_basin_volumes_Å3": {"Sr": 17.3, "Pa": 17.0, "N": 15.6}}, "ground_state": {"method": "r²SCAN", "program": "our DFT code", "energy_above_hull_meV_per_atom": 67, "magnetic_order": "none"}, "notes_on_the_results": {"notes": ["The remaining notes are on the crystal's structure and ground state.", "The crystal lies 67 meV per atom above another structure of this formula, one built by analogy with a form of BaPa₂N₄, in space group Fd-3m."]}, "run_times": {"this_property": ["Our DFT code, r²SCAN single point with Bader charges (14 atoms, 192 k-points): 39 s on 4 vCPUs (AMD EPYC)."]}}